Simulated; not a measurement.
{"series": "A molecule breaks one of a surface atom's bonds (the etchant: HF; the surface: α-cristobalite SiO₂(101) with 2.4 OSiMe₃ and 2.4 OH per nm²; the site: 1; the bond: to CH₃; the atom's end groups: (CH₃)₃; the atom's bonds to the solid: 1)", "what_changes": "the proton's relay", "about": "These values are gathered from the members' own records, and the series may have further members that aren't given here. A pair of members is compared in the methods that have both. The methods disagree on it if two put it in opposite orders, each by more than any stated margin, and it's otherwise too close to tell if one is within that margin. Signs are counted likewise. A percentage is null where the mean size is within the margin. Agreement between methods doesn't show that they're right.", "quantities": [{"quantity": "the barrier from the lowest earlier minimum on the surface to the saddle, in eV", "methods_and_checks": ["Plane-wave PAW DFT on slabs in the DFT code, with no zero-point terms. A learned potential proposed the structures, r²SCAN+rVV10 converged them, and any other method is a single point on those. Where 17 saddles from the same search were set against experiments, mostly for small molecules on silicon and metals, r²SCAN+rVV10's energy from the gas was off by 0.38 eV on average (70% of their mean size), and too low in 16. Against seven measured activation energies of eliminations from silanes, halodisilanes and germanes in the gas, r²SCAN+rVV10 with zero-point terms was off by 0.18 eV on average (8%), and missed our mark on the changes between like reactions (0.28 eV off, or about 100% of their mean size). On those molecules ωB97M-V (7%) and CCSD(T) (5%) met our marks. The highest step of one atom's removal didn't predict the measured activation energies of eight whole etches of Si and SiO₂, and missed our mark. Three of those, all by halogens or their atoms, had a stage for which no path to a stable product was found, and the other five were off by 0.8 eV on average (about 80%). RPBE has no dispersion term, so can put a state that dispersion binds, as it does a large adsorbed molecule, far too high. The methods' agreement is therefore also counted without it. A value “on a cluster” is a hybrid's on the slab, corrected to the named method on a cluster that is cut from it, and so isn't independent of that hybrid's."], "members": [{"member": "HF", "note": "Its own record lists a doubt.", "r²SCAN+rVV10": 1.92, "CCSD(T) on a cluster": 2.18, "HSE06-D3(BJ)": 2.03, "rev-vdW-DF2": 1.8, "RPBE": 1.81, "ωB97M-V": 2.02}, {"member": "H₂O", "note": "Its own record lists a doubt.", "r²SCAN+rVV10": 2.42, "CCSD(T) on a cluster": 2.68, "HSE06-D3(BJ)": 2.59, "rev-vdW-DF2": 2.45, "RPBE": 2.58, "ωB97M-V": 2.53}, {"member": "MeOH", "note": "Its own record lists a doubt.", "r²SCAN+rVV10": 2.2, "CCSD(T) on a cluster": 2.43, "HSE06-D3(BJ)": 2.34, "rev-vdW-DF2": 2.19, "RPBE": 2.23, "ωB97M-V": 2.31}, {"member": "NH₃", "note": "Its own record lists a doubt. In its adsorbed complex a proton is shared or has passed to a base.", "r²SCAN+rVV10": 2.13, "CCSD(T) on a cluster": 2.23, "HSE06-D3(BJ)": 2.25, "rev-vdW-DF2": 2.19, "RPBE": 2.22, "ωB97M-V": 2.17}, {"member": "none", "note": "Its own record lists a doubt.", "r²SCAN+rVV10": 1.81, "CCSD(T) on a cluster": 2.02, "HSE06-D3(BJ)": 1.9, "rev-vdW-DF2": 1.77, "RPBE": 1.64, "ωB97M-V": 1.89}], "agreement": {"margin": 0.03, "all methods but CCSD(T) on a cluster and RPBE": {"on_each_member's_sign": {"agree": 5, "disagree": 0}, "on_each_pair's_order": {"agree": 8, "disagree": 0, "too_close_to_tell": 2}}, "all methods": {"on_each_member's_sign": {"agree": 5, "disagree": 0}, "on_each_pair's_order": {"agree": 8, "disagree": 0, "too_close_to_tell": 2}}, "HSE06-D3(BJ) against r²SCAN+rVV10": {"on_each_member's_sign": {"agree": 5, "disagree": 0}, "on_each_pair's_order": {"agree": 10, "disagree": 0}, "mean_difference": 0.126, "mean_absolute_difference_as_percent_of_the_mean_size": 6.0, "mean_absolute_difference_in_changes_between_members_as_percent_of_their_mean_size": 12.7}, "rev-vdW-DF2 against r²SCAN+rVV10": {"on_each_member's_sign": {"agree": 5, "disagree": 0}, "on_each_pair's_order": {"agree": 8, "disagree": 0, "too_close_to_tell": 2}, "mean_difference": -0.016, "mean_absolute_difference_as_percent_of_the_mean_size": 2.5, "mean_absolute_difference_in_changes_between_members_as_percent_of_their_mean_size": 28.7}, "ωB97M-V against r²SCAN+rVV10": {"on_each_member's_sign": {"agree": 5, "disagree": 0}, "on_each_pair's_order": {"agree": 10, "disagree": 0}, "mean_difference": 0.088, "mean_absolute_difference_as_percent_of_the_mean_size": 4.2, "mean_absolute_difference_in_changes_between_members_as_percent_of_their_mean_size": 11.3}, "CCSD(T) on a cluster against r²SCAN+rVV10": {"on_each_member's_sign": {"agree": 5, "disagree": 0}, "on_each_pair's_order": {"agree": 10, "disagree": 0}, "mean_difference": 0.212, "mean_absolute_difference_as_percent_of_the_mean_size": 10.1, "mean_absolute_difference_in_changes_between_members_as_percent_of_their_mean_size": 24.7}, "RPBE against r²SCAN+rVV10": {"on_each_member's_sign": {"agree": 5, "disagree": 0}, "on_each_pair's_order": {"agree": 9, "disagree": 0, "too_close_to_tell": 1}, "mean_difference": 0.0, "mean_absolute_difference_as_percent_of_the_mean_size": 5.3, "mean_absolute_difference_in_changes_between_members_as_percent_of_their_mean_size": 57.3}}}, {"quantity": "the largest rise on the whole way from the reactants to the products, any desorption included, in eV", "methods_and_checks": ["Plane-wave PAW DFT on slabs in the DFT code, with no zero-point terms. A learned potential proposed the structures, r²SCAN+rVV10 converged them, and any other method is a single point on those. Where 17 saddles from the same search were set against experiments, mostly for small molecules on silicon and metals, r²SCAN+rVV10's energy from the gas was off by 0.38 eV on average (70% of their mean size), and too low in 16. Against seven measured activation energies of eliminations from silanes, halodisilanes and germanes in the gas, r²SCAN+rVV10 with zero-point terms was off by 0.18 eV on average (8%), and missed our mark on the changes between like reactions (0.28 eV off, or about 100% of their mean size). On those molecules ωB97M-V (7%) and CCSD(T) (5%) met our marks. The highest step of one atom's removal didn't predict the measured activation energies of eight whole etches of Si and SiO₂, and missed our mark. Three of those, all by halogens or their atoms, had a stage for which no path to a stable product was found, and the other five were off by 0.8 eV on average (about 80%). RPBE has no dispersion term, so can put a state that dispersion binds, as it does a large adsorbed molecule, far too high. The methods' agreement is therefore also counted without it. A value “on a cluster” is a hybrid's on the slab, corrected to the named method on a cluster that is cut from it, and so isn't independent of that hybrid's."], "members": [{"member": "HF", "note": "Its own record lists a doubt.", "r²SCAN+rVV10": 1.92, "CCSD(T) on a cluster": 2.18, "HSE06-D3(BJ)": 2.03, "rev-vdW-DF2": 1.8, "RPBE": 1.81, "ωB97M-V": 2.02}, {"member": "H₂O", "note": "Its own record lists a doubt.", "r²SCAN+rVV10": 2.42, "CCSD(T) on a cluster": 2.68, "HSE06-D3(BJ)": 2.59, "rev-vdW-DF2": 2.45, "RPBE": 2.58, "ωB97M-V": 2.53}, {"member": "MeOH", "note": "Its own record lists a doubt.", "r²SCAN+rVV10": 2.2, "CCSD(T) on a cluster": 2.43, "HSE06-D3(BJ)": 2.34, "rev-vdW-DF2": 2.19, "RPBE": 2.23, "ωB97M-V": 2.31}, {"member": "NH₃", "note": "Its own record lists a doubt. In its adsorbed complex a proton is shared or has passed to a base.", "r²SCAN+rVV10": 2.13, "CCSD(T) on a cluster": 2.23, "HSE06-D3(BJ)": 2.25, "rev-vdW-DF2": 2.19, "RPBE": 2.22, "ωB97M-V": 2.17}, {"member": "none", "note": "Its own record lists a doubt.", "r²SCAN+rVV10": 1.81, "CCSD(T) on a cluster": 2.02, "HSE06-D3(BJ)": 1.9, "rev-vdW-DF2": 1.77, "RPBE": 1.64, "ωB97M-V": 1.89}], "agreement": {"margin": 0.03, "all methods but CCSD(T) on a cluster and RPBE": {"on_each_member's_sign": {"agree": 5, "disagree": 0}, "on_each_pair's_order": {"agree": 8, "disagree": 0, "too_close_to_tell": 2}}, "all methods": {"on_each_member's_sign": {"agree": 5, "disagree": 0}, "on_each_pair's_order": {"agree": 8, "disagree": 0, "too_close_to_tell": 2}}, "HSE06-D3(BJ) against r²SCAN+rVV10": {"on_each_member's_sign": {"agree": 5, "disagree": 0}, "on_each_pair's_order": {"agree": 10, "disagree": 0}, "mean_difference": 0.126, "mean_absolute_difference_as_percent_of_the_mean_size": 6.0, "mean_absolute_difference_in_changes_between_members_as_percent_of_their_mean_size": 12.7}, "rev-vdW-DF2 against r²SCAN+rVV10": {"on_each_member's_sign": {"agree": 5, "disagree": 0}, "on_each_pair's_order": {"agree": 8, "disagree": 0, "too_close_to_tell": 2}, "mean_difference": -0.016, "mean_absolute_difference_as_percent_of_the_mean_size": 2.5, "mean_absolute_difference_in_changes_between_members_as_percent_of_their_mean_size": 28.7}, "ωB97M-V against r²SCAN+rVV10": {"on_each_member's_sign": {"agree": 5, "disagree": 0}, "on_each_pair's_order": {"agree": 10, "disagree": 0}, "mean_difference": 0.088, "mean_absolute_difference_as_percent_of_the_mean_size": 4.2, "mean_absolute_difference_in_changes_between_members_as_percent_of_their_mean_size": 11.3}, "CCSD(T) on a cluster against r²SCAN+rVV10": {"on_each_member's_sign": {"agree": 5, "disagree": 0}, "on_each_pair's_order": {"agree": 10, "disagree": 0}, "mean_difference": 0.212, "mean_absolute_difference_as_percent_of_the_mean_size": 10.1, "mean_absolute_difference_in_changes_between_members_as_percent_of_their_mean_size": 24.7}, "RPBE against r²SCAN+rVV10": {"on_each_member's_sign": {"agree": 5, "disagree": 0}, "on_each_pair's_order": {"agree": 9, "disagree": 0, "too_close_to_tell": 1}, "mean_difference": 0.0, "mean_absolute_difference_as_percent_of_the_mean_size": 5.3, "mean_absolute_difference_in_changes_between_members_as_percent_of_their_mean_size": 57.3}}}, {"quantity": "the saddle's energy from the gas, in eV", "methods_and_checks": ["Plane-wave PAW DFT on slabs in the DFT code, with no zero-point terms. A learned potential proposed the structures, r²SCAN+rVV10 converged them, and any other method is a single point on those. Where 17 saddles from the same search were set against experiments, mostly for small molecules on silicon and metals, r²SCAN+rVV10's energy from the gas was off by 0.38 eV on average (70% of their mean size), and too low in 16. Against seven measured activation energies of eliminations from silanes, halodisilanes and germanes in the gas, r²SCAN+rVV10 with zero-point terms was off by 0.18 eV on average (8%), and missed our mark on the changes between like reactions (0.28 eV off, or about 100% of their mean size). On those molecules ωB97M-V (7%) and CCSD(T) (5%) met our marks. The highest step of one atom's removal didn't predict the measured activation energies of eight whole etches of Si and SiO₂, and missed our mark. Three of those, all by halogens or their atoms, had a stage for which no path to a stable product was found, and the other five were off by 0.8 eV on average (about 80%). RPBE has no dispersion term, so can put a state that dispersion binds, as it does a large adsorbed molecule, far too high. The methods' agreement is therefore also counted without it. A value “on a cluster” is a hybrid's on the slab, corrected to the named method on a cluster that is cut from it, and so isn't independent of that hybrid's."], "members": [{"member": "HF", "note": "Its own record lists a doubt.", "r²SCAN+rVV10": 0.45, "CCSD(T) on a cluster": 0.9, "HSE06-D3(BJ)": 0.74, "rev-vdW-DF2": 0.46, "RPBE": 1.28, "ωB97M-V": 0.71}, {"member": "H₂O", "note": "Its own record lists a doubt.", "r²SCAN+rVV10": 0.93, "CCSD(T) on a cluster": 1.38, "HSE06-D3(BJ)": 1.24, "rev-vdW-DF2": 1.07, "RPBE": 2.09, "ωB97M-V": 1.2}, {"member": "MeOH", "note": "Its own record lists a doubt.", "r²SCAN+rVV10": 0.84, "CCSD(T) on a cluster": 1.22, "HSE06-D3(BJ)": 1.1, "rev-vdW-DF2": 0.92, "RPBE": 1.93, "ωB97M-V": 1.08}, {"member": "NH₃", "note": "Its own record lists a doubt. In its adsorbed complex a proton is shared or has passed to a base.", "r²SCAN+rVV10": 0.57, "CCSD(T) on a cluster": 0.95, "HSE06-D3(BJ)": 0.83, "rev-vdW-DF2": 0.71, "RPBE": 1.71, "ωB97M-V": 0.82}, {"member": "none", "note": "Its own record lists a doubt.", "r²SCAN+rVV10": 1.19, "CCSD(T) on a cluster": 1.51, "HSE06-D3(BJ)": 1.37, "rev-vdW-DF2": 1.22, "RPBE": 1.66, "ωB97M-V": 1.36}], "agreement": {"margin": 0.03, "all methods but CCSD(T) on a cluster and RPBE": {"on_each_member's_sign": {"agree": 5, "disagree": 0}, "on_each_pair's_order": {"agree": 10, "disagree": 0}}, "all methods": {"on_each_member's_sign": {"agree": 5, "disagree": 0}, "on_each_pair's_order": {"agree": 7, "disagree": 3}}, "HSE06-D3(BJ) against r²SCAN+rVV10": {"on_each_member's_sign": {"agree": 5, "disagree": 0}, "on_each_pair's_order": {"agree": 10, "disagree": 0}, "mean_difference": 0.26, "mean_absolute_difference_as_percent_of_the_mean_size": 32.7, "mean_absolute_difference_in_changes_between_members_as_percent_of_their_mean_size": 15.8}, "rev-vdW-DF2 against r²SCAN+rVV10": {"on_each_member's_sign": {"agree": 5, "disagree": 0}, "on_each_pair's_order": {"agree": 10, "disagree": 0}, "mean_difference": 0.08, "mean_absolute_difference_as_percent_of_the_mean_size": 10.1, "mean_absolute_difference_in_changes_between_members_as_percent_of_their_mean_size": 20.1}, "ωB97M-V against r²SCAN+rVV10": {"on_each_member's_sign": {"agree": 5, "disagree": 0}, "on_each_pair's_order": {"agree": 10, "disagree": 0}, "mean_difference": 0.238, "mean_absolute_difference_as_percent_of_the_mean_size": 29.9, "mean_absolute_difference_in_changes_between_members_as_percent_of_their_mean_size": 12.0}, "CCSD(T) on a cluster against r²SCAN+rVV10": {"on_each_member's_sign": {"agree": 5, "disagree": 0}, "on_each_pair's_order": {"agree": 10, "disagree": 0}, "mean_difference": 0.396, "mean_absolute_difference_as_percent_of_the_mean_size": 49.7, "mean_absolute_difference_in_changes_between_members_as_percent_of_their_mean_size": 17.9}, "RPBE against r²SCAN+rVV10": {"on_each_member's_sign": {"agree": 5, "disagree": 0}, "on_each_pair's_order": {"agree": 7, "disagree": 3}, "mean_difference": 0.938, "mean_absolute_difference_as_percent_of_the_mean_size": 117.8, "mean_absolute_difference_in_changes_between_members_as_percent_of_their_mean_size": 91.8}}}, {"quantity": "the adsorption energy, in eV", "methods_and_checks": ["Plane-wave PAW DFT on slabs in the DFT code, with no zero-point terms. A learned potential proposed the structures, r²SCAN+rVV10 converged them, and any other method is a single point on those. Where 17 saddles from the same search were set against experiments, mostly for small molecules on silicon and metals, r²SCAN+rVV10's energy from the gas was off by 0.38 eV on average (70% of their mean size), and too low in 16. Against seven measured activation energies of eliminations from silanes, halodisilanes and germanes in the gas, r²SCAN+rVV10 with zero-point terms was off by 0.18 eV on average (8%), and missed our mark on the changes between like reactions (0.28 eV off, or about 100% of their mean size). On those molecules ωB97M-V (7%) and CCSD(T) (5%) met our marks. The highest step of one atom's removal didn't predict the measured activation energies of eight whole etches of Si and SiO₂, and missed our mark. Three of those, all by halogens or their atoms, had a stage for which no path to a stable product was found, and the other five were off by 0.8 eV on average (about 80%). RPBE has no dispersion term, so can put a state that dispersion binds, as it does a large adsorbed molecule, far too high. The methods' agreement is therefore also counted without it. A value “on a cluster” is a hybrid's on the slab, corrected to the named method on a cluster that is cut from it, and so isn't independent of that hybrid's."], "members": [{"member": "HF", "note": "Its own record lists a doubt.", "r²SCAN+rVV10": -1.47, "CCSD(T) on a cluster": -1.28, "HSE06-D3(BJ)": -1.29, "rev-vdW-DF2": -1.34, "RPBE": -0.53, "ωB97M-V": -1.31}, {"member": "H₂O", "note": "Its own record lists a doubt.", "r²SCAN+rVV10": -1.49, "CCSD(T) on a cluster": -1.3, "HSE06-D3(BJ)": -1.35, "rev-vdW-DF2": -1.39, "RPBE": -0.5, "ωB97M-V": -1.33}, {"member": "MeOH", "note": "Its own record lists a doubt.", "r²SCAN+rVV10": -1.35, "CCSD(T) on a cluster": -1.21, "HSE06-D3(BJ)": -1.24, "rev-vdW-DF2": -1.27, "RPBE": -0.3, "ωB97M-V": -1.24}, {"member": "NH₃", "note": "Its own record lists a doubt. In its adsorbed complex a proton is shared or has passed to a base.", "r²SCAN+rVV10": -1.56, "CCSD(T) on a cluster": -1.28, "HSE06-D3(BJ)": -1.42, "rev-vdW-DF2": -1.48, "RPBE": -0.52, "ωB97M-V": -1.35}, {"member": "none", "note": "Its own record lists a doubt.", "CCSD(T) on a cluster": -0.51, "HSE06-D3(BJ)": -0.52, "rev-vdW-DF2": -0.55, "RPBE": 0.01, "ωB97M-V": -0.53}]}, {"quantity": "the reaction energy, in eV", "methods_and_checks": ["Plane-wave PAW DFT on slabs in the DFT code, with no zero-point terms. A learned potential proposed the structures, r²SCAN+rVV10 converged them, and any other method is a single point on those. Where 17 saddles from the same search were set against experiments, mostly for small molecules on silicon and metals, r²SCAN+rVV10's energy from the gas was off by 0.38 eV on average (70% of their mean size), and too low in 16. Against seven measured activation energies of eliminations from silanes, halodisilanes and germanes in the gas, r²SCAN+rVV10 with zero-point terms was off by 0.18 eV on average (8%), and missed our mark on the changes between like reactions (0.28 eV off, or about 100% of their mean size). On those molecules ωB97M-V (7%) and CCSD(T) (5%) met our marks. The highest step of one atom's removal didn't predict the measured activation energies of eight whole etches of Si and SiO₂, and missed our mark. Three of those, all by halogens or their atoms, had a stage for which no path to a stable product was found, and the other five were off by 0.8 eV on average (about 80%). RPBE has no dispersion term, so can put a state that dispersion binds, as it does a large adsorbed molecule, far too high. The methods' agreement is therefore also counted without it. A value “on a cluster” is a hybrid's on the slab, corrected to the named method on a cluster that is cut from it, and so isn't independent of that hybrid's. A relay comes back unchanged, so it can't change this energy. Any differences here only show which forms of the surface and the product each case's search found."], "members": [{"member": "HF", "note": "Its own record lists a doubt. It's to the lowest product found. The path's own is -1.79 eV in r²SCAN+rVV10.", "r²SCAN+rVV10": -2.02, "CCSD(T) on a cluster": -1.93, "HSE06-D3(BJ)": -1.88, "rev-vdW-DF2": -1.96, "RPBE": -2.22, "ωB97M-V": -1.92}, {"member": "H₂O", "note": "Its own record lists a doubt.", "r²SCAN+rVV10": -1.98, "CCSD(T) on a cluster": -1.9, "HSE06-D3(BJ)": -1.82, "rev-vdW-DF2": -1.89, "RPBE": -2.16, "ωB97M-V": -1.88}, {"member": "MeOH", "note": "Its own record lists a doubt. It's to the lowest product found. The path's own is -1.84 eV in r²SCAN+rVV10.", "r²SCAN+rVV10": -2.02, "CCSD(T) on a cluster": -1.93, "HSE06-D3(BJ)": -1.88, "rev-vdW-DF2": -1.96, "RPBE": -2.23, "ωB97M-V": -1.92}, {"member": "NH₃", "note": "Its own record lists a doubt. In its adsorbed complex a proton is shared or has passed to a base. It's to the lowest product found. The path's own is -1.87 eV in r²SCAN+rVV10.", "r²SCAN+rVV10": -2.02, "CCSD(T) on a cluster": -1.93, "HSE06-D3(BJ)": -1.88, "rev-vdW-DF2": -1.96, "RPBE": -2.22, "ωB97M-V": -1.92}, {"member": "none", "note": "Its own record lists a doubt. It's to the lowest product found. The path's own is -1.80 eV in r²SCAN+rVV10.", "r²SCAN+rVV10": -2.02, "CCSD(T) on a cluster": -1.93, "HSE06-D3(BJ)": -1.88, "rev-vdW-DF2": -1.96, "RPBE": -2.22, "ωB97M-V": -1.92}], "agreement": {"margin": 0.03, "all methods but CCSD(T) on a cluster and RPBE": {"on_each_member's_sign": {"agree": 5, "disagree": 0}, "on_each_pair's_order": {"agree": 4, "disagree": 0, "too_close_to_tell": 6}}, "all methods": {"on_each_member's_sign": {"agree": 5, "disagree": 0}, "on_each_pair's_order": {"agree": 0, "disagree": 0, "too_close_to_tell": 10}}, "HSE06-D3(BJ) against r²SCAN+rVV10": {"on_each_member's_sign": {"agree": 5, "disagree": 0}, "on_each_pair's_order": {"agree": 4, "disagree": 0, "too_close_to_tell": 6}, "mean_difference": 0.144, "mean_absolute_difference_as_percent_of_the_mean_size": 7.2, "mean_absolute_difference_in_changes_between_members_as_percent_of_their_mean_size": null}, "rev-vdW-DF2 against r²SCAN+rVV10": {"on_each_member's_sign": {"agree": 5, "disagree": 0}, "on_each_pair's_order": {"agree": 4, "disagree": 0, "too_close_to_tell": 6}, "mean_difference": 0.066, "mean_absolute_difference_as_percent_of_the_mean_size": 3.3, "mean_absolute_difference_in_changes_between_members_as_percent_of_their_mean_size": null}, "ωB97M-V against r²SCAN+rVV10": {"on_each_member's_sign": {"agree": 5, "disagree": 0}, "on_each_pair's_order": {"agree": 4, "disagree": 0, "too_close_to_tell": 6}, "mean_difference": 0.1, "mean_absolute_difference_as_percent_of_the_mean_size": 5.0, "mean_absolute_difference_in_changes_between_members_as_percent_of_their_mean_size": null}, "CCSD(T) on a cluster against r²SCAN+rVV10": {"on_each_member's_sign": {"agree": 5, "disagree": 0}, "on_each_pair's_order": {"agree": 0, "disagree": 0, "too_close_to_tell": 10}, "mean_difference": 0.088, "mean_absolute_difference_as_percent_of_the_mean_size": 4.4, "mean_absolute_difference_in_changes_between_members_as_percent_of_their_mean_size": null}, "RPBE against r²SCAN+rVV10": {"on_each_member's_sign": {"agree": 5, "disagree": 0}, "on_each_pair's_order": {"agree": 4, "disagree": 0, "too_close_to_tell": 6}, "mean_difference": -0.198, "mean_absolute_difference_as_percent_of_the_mean_size": 9.8, "mean_absolute_difference_in_changes_between_members_as_percent_of_their_mean_size": null}}}]}